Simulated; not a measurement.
{"formula": "Ti3Ni3PdAs4", "space_group": "Pm", "property": "relaxed structure and formation energy", "method": {"name": "r²SCAN", "program": "dft", "known_error": "On compounds other than oxides and halides in our tests, it missed measured formation enthalpies by 0.06 eV per atom and volumes by 1.6% on average. Its competing phases and elements may have used any of our builds. Put on one zero, their energies agreed within 0.13 meV per atom in nine of ten, but about one magnetic run in fifty ended in another state."}, "notes": ["A learned potential took the relaxation's first steps, and DFT finished it. No distortion of lower symmetry was looked for, except any that an order of spins or orbitals brings, so the crystal may be unstable against one.", "The hull is built from a list of measured and predicted phases of these elements, in the same method. Most of those were relaxed by a learned potential and then loosely by DFT, which in a few left the potential's cell as it was.", "In our tests the cohesive energies of 22 transition metals missed by 0.4 eV per atom on average, and a compound carries its elements' errors in proportion.", "The states at the Fermi level are averaged over about 0.1 eV.", "A label such as Ti1 counts that element's sites, in the structure's order.", "Our list of phases has no other structure of this formula, so none was compared."], "values": {"formation_energy_eV_per_atom": -0.746, "energy_above_hull_meV_per_atom": 12, "cohesive_energy_eV_per_atom": 4.71, "band_gap_eV": 0.0, "states_at_fermi_level_per_eV_per_atom": 0.21, "unenhanced_sommerfeld_coefficient_mJ_per_K2_per_mol_of_atoms": 0.5, "density_g_per_cm3": 7.31, "volume_Å3_per_atom": 15.0, "magnetic_order": "none", "dimensions_of_bonding": 3, "is_polar": true, "nearest_neighbours_Å": {"Ni–As": 2.31, "Pd–As": 2.45, "Ti–As": 2.49}, "neighbours": {"Ti1": "5 As (1 at 2.49, 2 at 2.60 and 2 at 2.71 Å), 4 Ni (1 at 2.80, 2 at 2.93 and 1 at 3.05 Å), 2 Pd at 2.87 Å and 2 Ti at 3.25 and 3.29 Å", "Ti2": "5 As (2 at 2.60, 1 at 2.71 and 2 at 2.78 Å), 4 Ni (1 at 2.66, 2 at 2.80 and 1 at 2.99 Å), 2 Pd at 2.86 Å and 4 Ti (1 at 3.25, 1 at 3.29 and 2 at 3.30 Å) [1 more As at 3.63 Å]", "Ti3": "5 As (3 at 2.61 and 2 at 2.71 Å), 5 Ni (1 at 2.69, 2 at 2.75 and 2 at 2.88 Å), 1 Pd at 3.02 Å and 2 Ti at 3.30 Å [1 more As at 3.38 Å]", "Ni1": "4 As (3 at 2.31 and 1 at 2.43 Å), 2 Ni at 2.55 Å and 4 Ti (1 at 2.66, 2 at 2.75 and 1 at 3.05 Å) [NiAs₄ tetrahedron, angles 101 to 117°]", "Ni2": "4 As (1 at 2.32, 2 at 2.38 and 1 at 2.54 Å), 2 Pd at 2.73 Å and 4 Ti (1 at 2.80, 2 at 2.88 and 1 at 2.99 Å) [NiAs₄ tetrahedron, angles 88 to 118°]", "Ni3": "4 As (1 at 2.35, 2 at 2.41 and 1 at 2.42 Å), 2 Ni at 2.55 Å and 5 Ti (1 at 2.69, 2 at 2.80 and 2 at 2.93 Å) [NiAs₄ tetrahedron, angles 101 to 114°]", "Pd": "4 As (2 at 2.45, 1 at 2.52 and 1 at 2.54 Å), 2 Ni at 2.73 Å and 5 Ti (2 at 2.86, 2 at 2.87 and 1 at 3.02 Å) [PdAs₄ tetrahedron, angles 93 to 121°]", "As1": "2 Ni at 2.31 and 2.54 Å, 2 Pd at 2.45 Å and 3 Ti (2 at 2.61 and 1 at 2.71 Å)", "As2": "4 Ni (1 at 2.32, 2 at 2.41 and 1 at 2.43 Å) and 3 Ti (1 at 2.49 and 2 at 2.71 Å)", "As3": "3 Ni (2 at 2.31 and 1 at 2.42 Å), 1 Pd at 2.52 Å and 4 Ti (2 at 2.60 and 2 at 2.78 Å)", "As4": "3 Ni (1 at 2.35 and 2 at 2.38 Å), 1 Pd at 2.54 Å and 5 Ti (2 at 2.60, 1 at 2.61 and 2 at 2.71 Å)"}, "shortest_distances_of_other_pairs_Å": {"Pd–Pd": 3.72}, "lowest_mixture_of_other_formulas": [{"formula": "Ti3Ni4As4", "space_group": "Pm", "share_of_atoms": 0.5, "formation_energy_eV_per_atom": -0.76, "structure_is_from": "OQMD"}, {"formula": "Ti3Ni2Pd2As4", "space_group": "Pm", "share_of_atoms": 0.5, "formation_energy_eV_per_atom": -0.757, "structure_is_from": "OQMD"}], "energy_above_that_mixture_meV_per_atom": 12}, "structure": {"cell": {"a": 6.24, "b": 3.721, "c": 7.105, "beta": 90.56}, "sites": [["Ti", "1a", 0, 0, 0], ["Ti", "1a", 0.4947, 0, 0.8619], ["Ti", "1b", 0.5643, 0.5, 0.4846], ["Ni", "1a", 0.4159, 0, 0.2295], ["Ni", "1a", 0.8832, 0, 0.6182], ["Ni", "1b", 0.6634, 0.5, 0.1176], ["Pd", "1b", 0.1762, 0.5, 0.735], ["As", "1a", 0.2763, 0, 0.53], ["As", "1a", 0.798, 0, 0.3002], ["As", "1b", 0.2774, 0.5, 0.079], ["As", "1b", 0.7768, 0.5, 0.8029]], "relaxed_in": "r²SCAN", "before_relaxation": {"source": "a calculated one from the Open Quantum Materials Database", "space_group": "Pm", "cell": {"a": 6.238, "b": 3.743, "c": 7.179, "beta": 90.32}, "sites": [["Ti", "1a", 0, 0, 0], ["Ti", "1a", 0.4955, 0, 0.8646], ["Ti", "1b", 0.5666, 0.5, 0.4877], ["Ni", "1a", 0.4154, 0, 0.2327], ["Ni", "1a", 0.8845, 0, 0.6189], ["Ni", "1b", 0.666, 0.5, 0.1202], ["Pd", "1b", 0.1793, 0.5, 0.7382], ["As", "1a", 0.2774, 0, 0.5328], ["As", "1a", 0.8015, 0, 0.302], ["As", "1b", 0.2765, 0.5, 0.082], ["As", "1b", 0.7772, 0.5, 0.8049]]}}, "notes_on_the_results": {"notes": ["Through its 5 As, Ti1 shares edges with 4 Ti, 4 Ni and 2 Pd, and corners with 8 Ti (Ti–As–Ti 133 to 139°) and 8 Ni. Through its 5 As, Ti2 shares edges with 6 Ti, 4 Ni and 2 Pd, and corners with 4 Ti (Ti–As–Ti 133 to 139°), 6 Ni and 2 Pd. Through its 5 As, Ti3 shares edges with 4 Ti, 5 Ni and 1 Pd, and corners with 4 Ti (Ti–As–Ti 134 to 135°), 5 Ni and 3 Pd. Through its 4 As, Ni1 shares edges with 4 Ti and 2 Ni, and corners with 6 Ti, 4 Ni (Ni–As–Ni 107 to 127°) and 4 Pd. Through its 4 As, Ni2 shares edges with 4 Ti and 2 Pd, and corners with 8 Ti and 8 Ni (Ni–As–Ni 103 to 128°). Through its 4 As, Ni3 shares edges with 5 Ti and 2 Ni, and corners with 5 Ti, 6 Ni (Ni–As–Ni 101 to 128°) and 2 Pd. Through its 4 As, Pd shares edges with 5 Ti and 2 Ni, and corners with 5 Ti, 6 Ni and 2 Pd (Pd–As–Pd 99°).", "The formation energy is relative to ω-Ti (lower in r²SCAN than its usual form), ferromagnetic fcc Ni, fcc Pd (ferromagnetic in r²SCAN, unlike the real metal; the moments lower that metal by about 10 meV per Pd atom) and black As (not its usual form).", "No lower state came from starting with parallel spins.", "It has no gap, as the valence and conduction bands overlap, by at least 0.30 eV."]}, "run_times": {"relaxation_and_ground_state": ["The learned potential PET-OMat, first guess at the structure, which DFT may not use (11 atoms): 9 s on 4 vCPUs (Intel Xeon).", "r²SCAN single point, 2 runs (11 atoms): 34 s (210 k-points, light settings) and 46 s (60 k-points, spin-polarised) on 4 vCPUs (Intel Xeon).", "r²SCAN single point, 3 runs (11 atoms): from 12 s (540 k-points) to 32 s (210 k-points, spin-polarised, light settings) on 16 vCPUs, summing to 56 s.", "r²SCAN relaxation (11 atoms, 216 k-points, 5 steps): 39 s on 16 vCPUs (Intel Xeon).", "r²SCAN single point with band energies, 3 runs (11 atoms, 280 k-points): from 9 s (bands at 25 k-points) to 2.8 min (bands at 1,245 k-points) on 16 vCPUs, summing to 3.3 min.", "r²SCAN single point with band energies (11 atoms, 280 k-points, bands at 10 k-points): 80 s on 4 vCPUs (Intel Xeon).", "Together these used 89 vCPU-minutes."]}}